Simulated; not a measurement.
{"formula": "ScAuGe", "space_group": "P-6m2", "property": "Bader charges", "method": {"name": "r²SCAN, with Bader's analysis of the density", "program": "our DFT code", "known_error": "In our tests on over 100 crystals, our DFT code's and VASP's mean charges of an element differed by 0.01 e in the median, and by about 0.3 e at most, in perchlorates, where our DFT code's match a calculation with all the electrons."}, "notes": ["Sites are numbered by element in the order of the structure's list, and are given only where an element's atoms differ by 0.05 e or more.", "A Bader charge is not an oxidation state: in a salt it's usually smaller, and in an alloy it also counts how the atoms share the space.", "Our own script averages the atoms' charges, and gives any maximum of the density on a bond between two like atoms of a non-metal or metalloid to those atoms.", "Electrons between the atoms, as in an electride, count as an atom's unless the density has a maximum there.", "The values leave out spin–orbit coupling."], "caution": "The crystal's structure or ground state is in some doubt; see the notes after the results.", "values": {"mean_charges_e": {"Sc": 1.63, "Au": -1.24, "Ge": -0.38}, "charges_of_unlike_sites_e": {"Sc1": 1.69, "Sc2": 1.57}, "mean_basin_volumes_Å3": {"Sc": 11.3, "Au": 24.9, "Ge": 19.6}}, "structure": {"cell": {"a": 4.3, "c": 6.974}, "sites": [["Sc", "1a", 0, 0, 0], ["Sc", "1b", 0, 0, 0.5], ["Au", "2h", "1/3", "2/3", 0.2056], ["Ge", "2i", "2/3", "1/3", 0.2978]], "relaxed_in": "r²SCAN", "starting_structure": "a calculated one from the Alexandria database"}, "ground_state": {"method": "r²SCAN", "program": "our DFT code", "energy_above_hull_meV_per_atom": 17, "magnetic_order": "none"}, "notes_on_the_results": {"notes": ["The remaining notes are on the crystal's structure and ground state.", "The crystal lies 17 meV per atom above another structure of this formula, a measured one (COD 1510169) in space group P6_3mc.", "Spin–orbit coupling takes the ground state's density of states at the Fermi level from 0.13 to 0.16 per eV per atom."]}, "run_times": {"this_property": ["Our DFT code, r²SCAN single point with Bader charges (6 atoms, 1,008 k-points): 47 s on 4 vCPUs (Intel Xeon)."]}}